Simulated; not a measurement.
{"material": "amorphous Ta₆₈Y₁₇Hf₁₅ oxide", "family": "amorphous high-κ oxides", "design": {"base": "Ta", "second": "Hf", "second_percent": 15, "third": "Y", "third_percent": 17, "fourth": null, "fourth_percent": 0, "nitrogen": 0}, "nominal_atomic_percent": {"Hf": 4.61, "O": 69.28, "Ta": 20.89, "Y": 5.22}, "method": "One cell of this glass, which learned potentials quenched from the melt and DFT then relaxed. One cell's values scatter about the glass's. Springs kept the hot anions from pairing. So fast a quench leaves more disorder than a real glass has, and the composition may really crystallise or unmix. VASP then calculated the cells in r²SCAN+rVV10 at one k-point, without spin. A cell counts as relaxed if no force is over 0.15 eV/Å. A learned potential proposes how the ions follow a strain or a field, and directions in which it slides are pinned. That can leave one cell's modulus a fifth too high. The moduli are Voigt's averages, an upper bound. Neighbours are counted within 1.32 times the cation's usual distance to its three nearest anions, and their means are over the cations. The mean bond length averages each kind of bond's median. The formation energy is from the elements' crystals and molecules, whose runs had their own cutoff and k-meshes, with no correction. The electrons' responses are plain r²SCAN's. The spectrum is of independent electrons on a finer mesh, with the empty bands raised by HSE06's shift. Tauc's line is fitted where α is 30,000 to 200,000 per cm, and no gap is given where it ends well below the cells' lowest transitions. The index is at 633 nm, from ε∞ in a finite field, with that spectrum's dispersion.", "check_against_measurements": {"summary": "Against measurements on dense films and bulk glasses of oxides and oxynitrides, this method's mean error, and its root-mean-square error in a change, were: density 1% low and 5% (45 cases); Young's modulus 18% low and 21% (29 cases); index 1% high and 3% (34 cases); dielectric constant κ 3% low and 37% (76 cases); Tauc gap 13% low and 23% (31 cases, and 1 with no value). Over amorphous materials of all sorts, they were 1% high and 2% for 50 bond lengths, and 1% high and 13% for 53 coordination numbers. No formation energy or thermal conductivity was compared.", "properties": {"density": {"bar": "met", "least_change_taken_as_resolved": "12%"}, "Young's modulus": {"bar": "missed, with an error in a change of 21% (23% among films), against a bar of 11% and 64% for predicting no change", "least_change_taken_as_resolved": "26%"}, "refractive index": {"bar": "missed, with an error in a change of 4.1% among films, against a bar of 3.5% and 19% for predicting no change", "least_change_taken_as_resolved": "7%"}, "dielectric constant κ": {"bar": "missed, with an error in a change of 37% (45% among films), against a bar of 15% and 90% for predicting no change", "least_change_taken_as_resolved": "57%"}, "Tauc gap": {"bar": "missed, with an error in a change of 23%, against a bar of 9% and 39% for predicting no change", "least_change_taken_as_resolved": "26%"}, "mean bond length": {"bar": "missed, with an error in a change of 2.7% among films, against a bar of 2% and 22% for predicting no change", "least_change_taken_as_resolved": "4%"}, "mean coordination number": {"bar": "missed, with an error in a change of 13% (15% among films), against a bar of 10% and 69% for predicting no change", "least_change_taken_as_resolved": "17%"}}}, "atoms_in_the_cell": {"Hf": 4, "O": 67, "Ta": 20, "Y": 6}, "density_g_per_cm3": 7.148, "mean_coordination": 5.8, "mean_bond_length_angstrom": 2.063, "formation_energy_ev_per_atom": -3.253, "static_dielectric_constant": 14.668, "refractive_index": 2.004, "tauc_gap_ev": 4.968, "electronic_dielectric_constant": 3.878, "hse06_gap_between_levels_at_gamma_ev": 4.965, "failures": ["It gave no elastic constants. They came out unstable, which this method's noise can cause."], "structure_from_the_learned_potential": {"cubic_cell_side_angstrom": 11.149, "positions_angstrom": {"Hf": [[1.631, 4.744, 6.109], [4.285, 7.607, 2.999], [1.141, 8.727, 6.075], [2.786, 4.62, 2.311]], "O": [[10.277, 10.972, 10.121], [0.582, 5.864, 10.779], [10.239, 5.62, 4.038], [2.915, 8.239, 7.208], [10.291, 7.939, 6.056], [1.47, 4.712, 3.966], [8.616, 10.201, 4.931], [6.183, 0.605, 8.902], [4.804, 10.285, 6.493], [5.545, 9.983, 0.214], [4.155, 3.37, 2.902], [4.599, 5.806, 2.037], [10.688, 5.018, 6.779], [9.285, 2.246, 4.98], [7.978, 10.526, 0.21], [4.935, 8.194, 8.749], [8.769, 5.718, 9.895], [8.415, 3.553, 8.081], [0.355, 10.226, 7.177], [1.222, 2.783, 5.734], [1.825, 4.068, 8.004], [2.987, 0.686, 2.24], [5.961, 5.026, 4.126], [3.656, 4.666, 5.896], [1.047, 3.498, 1.827], [6.125, 8.097, 2.436], [5.856, 5.068, 9.351], [7.621, 4.92, 1.628], [3.363, 5.805, 9.112], [2.771, 1.071, 7.418], [6.832, 8.592, 6.976], [5.33, 3.847, 0.484], [8.678, 6.375, 7.497], [7.117, 7.505, 10.956], [1.616, 2.371, 10.468], [1.409, 6.706, 5.538], [2.863, 7.82, 10.994], [2.716, 4.575, 0.244], [10.14, 8.173, 10.724], [0.937, 1.068, 3.94], [8.762, 8.632, 1.654], [3.828, 1.519, 5.065], [8.048, 7.306, 5.004], [2.43, 6.666, 2.763], [6.081, 3.268, 6.821], [4.501, 7.856, 4.924], [0.006, 6.954, 1.808], [9.038, 9.629, 7.872], [9.974, 4.182, 0.761], [6.9, 1.278, 5.588], [5.029, 1.208, 0.408], [10.265, 10.826, 2.148], [8.915, 1.136, 7.479], [9.447, 2.139, 2.376], [10.821, 3.778, 9.524], [2.142, 10.266, 5.148], [3.979, 2.791, 9.053], [0.684, 8.559, 3.971], [1.2, 8.0, 9.136], [6.942, 2.639, 2.53], [8.044, 4.456, 5.621], [6.092, 11.041, 2.776], [0.787, 9.477, 0.782], [7.755, 2.081, 10.977], [3.604, 9.333, 2.271], [5.692, 6.357, 6.899], [0.289, 1.504, 8.189]], "Ta": [[9.154, 5.955, 5.628], [0.761, 3.978, 0.004], [3.152, 7.599, 9.121], [5.489, 4.818, 5.925], [8.09, 2.494, 6.387], [9.635, 4.809, 8.505], [9.953, 9.933, 0.589], [4.525, 11.005, 1.779], [8.581, 8.875, 6.154], [2.165, 1.038, 5.473], [0.671, 6.71, 3.581], [5.771, 4.205, 2.347], [0.871, 7.742, 11.007], [4.918, 8.514, 6.665], [6.533, 0.6, 10.656], [6.97, 8.86, 1.0], [1.89, 2.341, 8.601], [8.423, 3.158, 1.242], [10.208, 11.117, 8.226], [4.37, 4.313, 10.068]], "Y": [[11.092, 2.939, 3.771], [9.156, 6.407, 0.762], [5.034, 1.246, 7.031], [1.352, 10.412, 2.802], [6.943, 6.844, 8.798], [7.997, 0.752, 3.686]]}}, "structure_relaxed_by_dft": {"cubic_cell_side_angstrom": 11.132, "positions_angstrom": {"Hf": [[1.651, 4.726, 6.108], [4.301, 7.578, 2.982], [1.145, 8.704, 6.057], [2.771, 4.604, 2.301]], "O": [[10.271, 10.977, 10.096], [0.6, 5.845, 10.719], [10.205, 5.616, 4.015], [2.927, 8.237, 7.193], [10.291, 7.912, 6.074], [1.461, 4.686, 3.973], [8.66, 10.23, 4.97], [6.169, 0.607, 8.867], [4.819, 10.28, 6.47], [5.526, 9.959, 0.232], [4.15, 3.368, 2.887], [4.582, 5.798, 1.958], [10.658, 5.008, 6.737], [9.266, 2.307, 4.995], [7.961, 10.489, 0.189], [4.939, 8.203, 8.735], [8.765, 5.721, 9.871], [8.392, 3.559, 8.064], [0.346, 10.285, 7.053], [1.238, 2.76, 5.762], [1.812, 4.097, 8.018], [2.978, 0.677, 2.25], [5.891, 5.102, 4.091], [3.672, 4.655, 5.913], [1.036, 3.491, 1.826], [6.159, 8.043, 2.477], [5.854, 5.079, 9.321], [7.616, 4.923, 1.632], [3.361, 5.807, 9.108], [2.758, 1.009, 7.464], [6.846, 8.59, 6.971], [5.342, 3.825, 0.468], [8.661, 6.371, 7.47], [7.103, 7.487, 10.964], [1.608, 2.34, 10.449], [1.418, 6.685, 5.531], [2.854, 7.827, 10.99], [2.722, 4.532, 0.232], [10.121, 8.167, 10.702], [0.88, 1.01, 3.997], [8.769, 8.621, 1.653], [3.757, 1.482, 5.081], [8.047, 7.329, 4.981], [2.449, 6.638, 2.797], [6.054, 3.257, 6.819], [4.495, 7.842, 4.911], [0.047, 6.926, 1.782], [9.067, 9.578, 7.905], [9.96, 4.187, 0.752], [6.874, 1.282, 5.555], [5.016, 1.203, 0.408], [10.241, 10.823, 2.15], [8.859, 1.119, 7.467], [9.444, 2.142, 2.38], [10.791, 3.742, 9.505], [2.187, 10.188, 5.112], [3.97, 2.795, 9.013], [0.647, 8.534, 3.972], [1.2, 8.0, 9.105], [6.938, 2.654, 2.537], [7.923, 4.486, 5.607], [6.129, 11.003, 2.768], [0.781, 9.46, 0.787], [7.748, 2.059, 10.966], [3.621, 9.305, 2.268], [5.682, 6.373, 6.898], [0.268, 1.525, 8.156]], "Ta": [[9.112, 5.947, 5.602], [0.745, 3.962, 11.125], [3.159, 7.607, 9.115], [5.517, 4.834, 5.916], [8.042, 2.504, 6.385], [9.63, 4.809, 8.478], [9.94, 9.931, 0.58], [4.537, 10.996, 1.792], [8.595, 8.875, 6.168], [2.112, 0.962, 5.531], [0.674, 6.683, 3.582], [5.76, 4.229, 2.331], [0.867, 7.729, 10.984], [4.916, 8.502, 6.649], [6.526, 0.59, 10.625], [6.962, 8.848, 1.033], [1.881, 2.347, 8.583], [8.403, 3.15, 1.247], [10.187, 11.122, 8.196], [4.372, 4.305, 10.044]], "Y": [[11.085, 2.913, 3.78], [9.143, 6.396, 0.761], [5.001, 1.252, 7.016], [1.354, 10.384, 2.804], [6.95, 6.876, 8.801], [8.011, 0.761, 3.684]]}}, "run_times": ["melt and quench on the learned potential PET-MAD-S 1.6 (with VASP's single points, to correct its pressure), 5 runs (97 to 101 atoms): 7,321 to 9,645 s each on 4 vCPUs (AMD EPYC).", "r²SCAN+rVV10 relaxation in VASP, 6 runs (97 to 101 atoms): 320 to 2,287 s each on 16 vCPUs (AMD EPYC, Intel Xeon).", "r²SCAN response to a field in VASP, 4 runs (97 to 101 atoms): 1,251 to 3,174 s each on 16 vCPUs (AMD EPYC, Intel Xeon).", "r²SCAN+rVV10 force constants in VASP, 4 runs (97 to 101 atoms): 502 to 925 s each on 16 vCPUs (AMD EPYC, Intel Xeon).", "r²SCAN+rVV10 elastic constants in VASP, 5 runs (98 to 101 atoms): 857 to 1,322 s each on 16 vCPUs (AMD EPYC, Intel Xeon).", "HSE06 levels in VASP, 4 runs (97 to 101 atoms): 207 to 482 s each on 16 vCPUs (AMD EPYC).", "r²SCAN optical spectrum in VASP, 4 runs (97 to 101 atoms): 630 to 1,176 s each on 16 vCPUs (AMD EPYC, Intel Xeon).", "r²SCAN+rVV10 elastic constants in VASP, with no result: 1,196 s on 16 vCPUs (AMD EPYC).", "melt and quench on the learned potential PET-MAD-S 1.6 (101 atoms): 5,703 s on 4 vCPUs (Intel Xeon)."]}